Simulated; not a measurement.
{"formula": "YSb", "space_group": "Fm-3m", "property": "Seebeck coefficient against doping and temperature", "of": {"carriers": "electrons"}, "method": {"name": "Boltzmann equation at a constant relaxation time, on r²SCAN's bands with spin–orbit coupling and without rVV10", "program": "The DFT code and BoltzTraP2 26.3.1", "known_error": "In our tests on six undoped semimetals at 300 K, it had the wrong sign in four, and missed the measured coefficients by 9 to 177 μV/K. In later tests with the DFT code on ScAs and WSi₂, whose bands overlap by over 1 eV, it had the right signs, and missed their small coefficients by up to 7 μV/K. Our only test on a doped crystal whose bands overlap by over 0.1 eV in r²SCAN was Cu₃SbSe₄, which is really a semiconductor, and there it missed measured coefficients by up to 340 μV/K."}, "notes": ["Each mass is that of one parabolic band with as many electrons and the same conductivity or Seebeck coefficient. Those are of the electrons alone, and count the undoped crystal's own among them.", "While one sign of carrier conducts, the coefficient depends on how the relaxation time changes with energy, and not on its length. The second set of values has scattering in proportion to the density of states, which in doped crystals missed measurements by more, nearly always falling short, and sometimes had the wrong sign. Among undoped semimetals it had the measured sign in CoSi, NbP, NbAs, TaAs and ScAs, but on r²SCAN's bands not in Fe₂VAl.", "Doping only moves the Fermi level in the static crystal's bands, which is crude at 10²¹ per cm³. Phonon drag and polarons are left out, and whether the crystal can be so doped or so heated isn't calculated."], "caution": "Some of these results are doubtful; see the notes after them.", "structure": {"cell": {"a": 6.183}, "sites": [["Y", "4a", 0, 0, 0], ["Sb", "4b", 0.5, 0.5, 0.5]], "relaxed_in": "r²SCAN+rVV10", "starting_structure": "a measured one from the Crystallography Open Database"}, "values": {"net_doping_per_cm3": [1e+18, 1e+19, 1e+20, 1e+21], "seebeck_coefficient_microvolt_per_K": {"300 K": [-8, -8, -9, -11], "600 K": [-16, -16, -17, -21], "900 K": [-21, -21, -23, -31]}, "seebeck_coefficient_with_scattering_by_density_of_states_microvolt_per_K": {"300 K": [-4, -4, -4, -3], "600 K": [-7, -7, -7, -5], "900 K": [-9, -9, -10, -8]}, "conductivity_over_relaxation_time_1e18_per_ohm_m_s": {"300 K": [98, 98, 100, 140], "600 K": [99, 99, 100, 140], "900 K": [100, 100, 100, 140]}, "undoped_seebeck_coefficient_microvolt_per_K": {"300 K": -8, "600 K": -16, "900 K": -21}, "undoped_seebeck_coefficient_with_scattering_by_density_of_states_microvolt_per_K": {"300 K": -4, "600 K": -7, "900 K": -9}, "undoped_conductivity_over_relaxation_time_1e18_per_ohm_m_s": {"300 K": 98, "600 K": 99, "900 K": 100}, "undoped_carriers_of_each_sign_per_cm3": {"300 K": 4.3e+20, "600 K": 4.4e+20, "900 K": 4.7e+20}, "fermi_level_above_the_conduction_band_bottom_eV": {"300 K": [0.36, 0.37, 0.39, 0.61], "600 K": [0.36, 0.36, 0.39, 0.61], "900 K": [0.36, 0.36, 0.38, 0.6]}, "conductivity_mass_in_electron_masses": {"300 K": [0.22, 0.22, 0.23, 0.29], "600 K": [0.23, 0.23, 0.24, 0.3], "900 K": [0.24, 0.24, 0.25, 0.3]}, "seebeck_mass_in_electron_masses": {"300 K": [0.53, 0.53, 0.55, 0.64], "600 K": [0.55, 0.55, 0.56, 0.64], "900 K": [0.56, 0.56, 0.57, 0.65]}, "highest_power_factor_over_relaxation_time_1e10_W_per_m_K2_s": {"300 K": 1.5, "600 K": 6.0, "900 K": 13}, "doping_at_that_power_factor_per_cm3": {"300 K": 1e+21, "600 K": 1e+21, "900 K": 1e+21}, "seebeck_coefficient_at_that_power_factor_microvolt_per_K": {"300 K": -11, "600 K": -21, "900 K": -31}, "overlap_of_these_bands_eV": 1.15}, "ground_state": {"method": "r²SCAN+rVV10", "program": "dft", "energy_above_hull_meV_per_atom": 0, "magnetic_order": "none"}, "notes_on_the_results": {"notes": ["The undoped crystal's own electrons and holes change the coefficient by 10 μV/K or more up to 10²⁰ per cm³ at 300 K, up to 10²¹ at 600 K and up to 10²¹ at 900 K, and the second set's often at heavier doping and lower temperature too. Those values hang on the overlap, and on giving electrons and holes the same relaxation time. r²SCAN can close a real gap. HSE06 gives these bands no gap.", "The bands have an overlap of 1.15 eV, against an overlap of 0.89 eV without spin–orbit coupling. A narrow gap or an overlap can change much with the method, and these results with it.", "Within 0.3 eV of their bottom, the conduction bands have minima at X (3 valleys). Valleys with a barrier of under 15 meV between them count as one.", "BoltzTraP2 interpolated the bands from 590 k-points that symmetry leaves distinct, and misses further points in and around the overlap by about 1 meV.", "If the real crystal has a gap, even HSE06 may leave it too narrow or closed, since the structure was relaxed without one, which can move the bonds that set it.", "The undoped values hang on the overlap, and the coefficient above all on the assumption that electrons and holes have the same relaxation time.", "The highest power factor is sought among the dopings of 10¹⁷ to 10²¹ per cm³ that give the coefficient the carriers' own sign, and leave the Fermi level within 0.5 eV of the overlap. At 300, 600 and 900 K it is still rising at one of those limits. At 300, 600 and 900 K its coefficient is under 100 μV/K in size, so the carriers' own conduction of heat would leave a poor thermoelectric."]}, "run_times": {"this_property": ["r²SCAN single point, 2 runs (2 atoms): 3 s (6×6×6 k-mesh) and 5 s (15×15×15 k-mesh) on 4 vCPUs (AMD EPYC).", "r²SCAN single point with band energies (2 atoms, 9×9×9 k-mesh, bands at 132 k-points): 6 s on 4 vCPUs (AMD EPYC).", "r²SCAN+SOC single point with band energies, 4 runs (2 atoms, 1,024 k-points): from 9 s (bands at 35 k-points) to 18 s (bands at 239 k-points) on 4 vCPUs (AMD EPYC), summing to 54 s.", "BoltzTraP2, band interpolation and Boltzmann transport (2 atoms, 8 bands, 590 irreducible k-points): 50 s on 4 vCPUs (AMD EPYC).", "BoltzTraP2, band interpolation and search for valleys (2 atoms, 8 bands, 590 irreducible k-points): 44 s on 4 vCPUs (AMD EPYC).", "Together these used 11 vCPU-minutes."]}}